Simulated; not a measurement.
{"formula": "YNiZn", "space_group": "Pnma", "property": "orbital make-up of the electronic states", "method": {"name": "r²SCAN, with Löwdin's projections of the states", "program": "our DFT code", "known_error": "In our tests on 61 crystals, our DFT code and VASP agreed within 0.05 eV on a centre and 1 point on a share nine times in ten, but another choice of orbitals often changes a share by 10 to 60% of itself, and typically moves a centre by 0.1 eV, or by 0.3 for an early metal's d and 0.7 for a metal's p."}, "notes": ["Our DFT code projects the states on free atoms' orbitals, made orthogonal by Löwdin's method, and our own script averages over energy, so counts and shares are approximate.", "A shell's centre is the mean energy of the middle 80% of its filled states, over all its element's atoms, and its marks are the means around their 10% and 90% points. Its count includes its share of the bonds, so a formally empty shell has one too.", "In our tests against measurement (in arXiv:1505.05245 and arXiv:2007.11150), r²SCAN put the d states of Zn and Cd 1.6 to 3.2 eV too high.", "Energies are from the Fermi level, and states are counted down to −12 eV, or −17 for Y 4d and Zn 3d. A shell may have gaps between its marks, so its centre is a mean and needn't be a level. Weight in a distant band can pull a mark far out, and the centre too.", "Densities of states are of both spins, and are converged to about 5%, except beside narrow peaks and in dips. Those at the Fermi level are averaged over about 0.1 eV, so beside a steep edge they take in its tail.", "The rest of the states lies in shells that aren't named, such as most elements' outer s, or in no orbital, as between the atoms. Most metals' empty p shells aren't projected on, so their neighbours' counts and shares take in part of that weight.", "The d shell of Y is wide enough to take in part of the neighbours' states, so its weight in the filled states and at the Fermi level can be too high."], "structure": {"cell": {"a": 6.739, "b": 3.978, "c": 7.853}, "sites": [["Y", "4c", 0.0405, 0.25, 0.1854], ["Ni", "4c", 0.2627, 0.25, 0.8786], ["Zn", "4c", 0.1392, 0.25, 0.5608]], "relaxed_in": "r²SCAN", "starting_structure": "a calculated one from the Open Quantum Materials Database"}, "values": {"filled_shells": {"Y 4d": {"electrons_per_atom": 2.4, "centre_eV": -2.21, "lower_mark_eV": -5.1, "upper_mark_eV": -0.3}, "Ni 3d": {"electrons_per_atom": 9.0, "centre_eV": -1.8, "lower_mark_eV": -2.5, "upper_mark_eV": -1.2}, "Zn 3d": {"electrons_per_atom": 9.9, "centre_eV": -7.23, "lower_mark_eV": -7.4, "upper_mark_eV": -7.0}}, "states_at_the_fermi_level_per_eV_per_atom": 0.54, "mean_states_per_eV_per_atom_in_ranges_from_the_fermi_level": {"−1.5 to 0 eV": 0.74, "−0.3 to 0 eV": 0.67, "0 to 0.3 eV": 0.46, "0 to 1.5 eV": 0.65}, "shares_at_the_fermi_level_percent": {"Y 4d": 44, "Ni 3d": 23, "Zn 3d": 1, "the rest": 33}, "states_at_the_fermi_level_per_eV_per_atom_of_its_element": {"Y 4d": 0.71, "Ni 3d": 0.37, "Zn 3d": 0.009}}, "ground_state": {"method": "r²SCAN", "program": "our DFT code", "energy_above_hull_meV_per_atom": 0, "magnetic_order": "none"}, "notes_on_the_results": {"notes": ["Within 1.5 eV of the Fermi level the density of states, per eV and atom and averaged over about 0.1 eV, is highest (3.13) at the lower end of that range. Within 1.5 eV of the Fermi level it is lowest (0.41) at −0.80 eV."]}, "run_times": {"this_property": ["Our DFT code, r²SCAN single point with density of states (12 atoms, 270 k-points, 1,530-point k-mesh for the density of states): 39 s on 16 vCPUs (AMD EPYC)."]}}